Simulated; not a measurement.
{"formula": "CrCoNiRh", "space_group": "Pmmm", "property": "Bader charges", "method": {"name": "r²SCAN, with Bader's analysis of the density", "program": "our DFT code", "known_error": "In our tests on over 100 crystals, our DFT code's and VASP's mean charges of an element differed by 0.01 e in the median, and by about 0.3 e at most, in perchlorates, where our DFT code's match a calculation with all the electrons."}, "notes": ["A Bader charge is not an oxidation state: in a salt it's usually smaller, and in an alloy it also counts how the atoms share the space.", "Our own script averages the atoms' charges, and gives any maximum of the density on a bond between two like atoms of a non-metal or metalloid to those atoms.", "Electrons between the atoms, as in an electride, count as an atom's unless the density has a maximum there.", "The remaining notes are on the crystal's structure and ground state.", "r²SCAN puts the magnetic metals Cr, Fe and Co too low in energy beside many of their compounds, so one that has been made can seem unstable, most of all where that element is among its competing phases.", "r²SCAN can give a metal moments that are too large, or that the real one lacks, and can choose the wrong order."], "structure": {"cell": {"a": 3.698, "b": 3.614, "c": 3.631}, "sites": [["Cr", "1a", 0, 0, 0], ["Co", "1d", 0.5, 0, 0.5], ["Ni", "1g", 0, 0.5, 0.5], ["Rh", "1f", 0.5, 0.5, 0]], "relaxed_in": "r²SCAN", "starting_structure": "a calculated one from the Alexandria database"}, "values": {"mean_charges_e": {"Cr": 0.88, "Co": 0.07, "Ni": -0.25, "Rh": -0.7}, "mean_basin_volumes_Å3": {"Cr": 9.9, "Co": 11.2, "Ni": 11.7, "Rh": 15.7}}, "ground_state": {"method": "r²SCAN", "program": "our DFT code", "energy_above_hull_meV_per_atom": 65, "magnetic_order": "ferrimagnetic"}, "run_times": {"this_property": ["Our DFT code, r²SCAN single point with Bader charges (4 atoms, 4,312 k-points, spin-polarised): 51 s on 16 vCPUs (AMD EPYC)."]}}